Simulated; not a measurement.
{"formula": "LaY2Al", "space_group": "P4/mmm", "property": "plasma frequency and Fermi velocity", "method": {"name": "r²SCAN", "program": "The DFT code and BoltzTraP2 26.3.1", "known_error": "In our tests on 28 metals, its plasma frequencies missed the measured ones by 13% in the median and were mostly too high, most of all in the magnets Fe and FeSn, at 1.7 and 2.6 times the measured."}, "notes": ["BoltzTraP2 interpolated the bands from 242 irreducible k-points. The sums over the Fermi surface are at 300 K, without spin–orbit coupling. The plasma frequency is Drude's, unscreened. All electrons are taken to have one mean free path λ, which isn't calculated. Correlations that make electrons heavier are left out.", "These are the figures of the magnetic order that is given, and can change much with that order.", "The remaining notes are on the crystal's structure and ground state.", "r²SCAN can give a metal moments that are too large, or that the real one lacks, and can choose the wrong order."], "values": {"plasma_frequency_eV": 3.23, "rms_fermi_velocity_1e5_m_per_s": 4.34, "resistivity_times_mean_free_path_1e-16_ohm_m2": 22.1, "lowest_plasma_frequency_eV": 1.97, "highest_plasma_frequency_eV": 3.7, "resistivity_times_mean_free_path_along_best_axis_1e-16_ohm_m2": 17.3, "resistivity_times_mean_free_path_along_worst_axis_1e-16_ohm_m2": 50.2}, "structure": {"cell": {"a": 3.647, "c": 8.841}, "sites": [["La", "1a", 0, 0, 0], ["Y", "2h", 0.5, 0.5, 0.2943], ["Al", "1b", 0, 0, 0.5]], "relaxed_in": "r²SCAN", "starting_structure": "a calculated one from the Alexandria database"}, "ground_state": {"method": "r²SCAN", "program": "dft", "energy_above_hull_meV_per_atom": 35, "magnetic_order": "antiferromagnetic"}, "notes_on_the_results": {"notes": ["The plasma frequency is 3.70 eV in the ab plane and 1.97 along c, with a root mean square of 3.23. On their own k-mesh, these sums have 0.62 states per eV and atom at the Fermi level.", "The resistivity times λ is 17.3 × 10⁻¹⁶ Ω m² in the ab plane and 50.2 along c, with a harmonic mean of 22.1."]}, "run_times": {"this_property": ["r²SCAN single point with band energies, 5 runs (8 atoms, 900 k-points, spin-polarised): from 22 s (bands at 45 k-points) to 34 s (bands at 320 k-points) on 16 vCPUs (AMD EPYC), summing to 2.4 min.", "BoltzTraP2, band interpolation and Boltzmann transport, 3 runs (8 atoms, 14 bands): from 5 s (45 irreducible k-points) to 7 s (242 irreducible k-points) on 4 vCPUs (Intel Xeon), summing to 18 s.", "Together these used 39 vCPU-minutes."]}}